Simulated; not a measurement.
{"fragment": "AlH2F", "formula": "AlH2F", "face": "Rh(111)", "about": "Part of a network of reactions for the thermal atomic layer deposition of Rh on itself. The slab was cut from the crystal at rev-vdW-DF2's lattice (a = 3.811 Å), and is 6.6 Å thick, with its lowest 50% of atoms held. In rev-vdW-DF2's tests of this slab with Cl, CO and an adatom, a finer k-mesh than the energies' moved an energy of adsorption by up to 0.01 eV (0.6%), a wider cell (where the site was the same) by 0.04 eV (2.1%), and more held layers by 0.06 eV (3.0%), where the percentages are of those energies' mean size. The clean slab has no moment in rev-vdW-DF2, but r²SCAN+rVV10 has a magnetic state that is 3 meV an atom lower, which isn't used.", "method": "Plane-wave PAW DFT. rev-vdW-DF2 made the structures and vibrations, from starts that learned potentials proposed, and r²SCAN+rVV10, optB88-vdW and RPBE are single points on those structures. optB88-vdW is close kin to rev-vdW-DF2, so their agreement shows little, and RPBE has no dispersion, so it binds large fragments too weakly. A star marks what is adsorbed. Each fragment is alone in its cell on a clean face, where a film that grows is crowded and rough. Energies are electronic, with no zero-point energy unless they say so. The slab is Rh64, with its lowest 32 atoms held, in a cell of 1.01 nm² by 22.5 Å, with a dipole correction. Its k-mesh is 2×2 shifted for structures and 3×3 shifted for energies, which are extrapolated from a Gaussian smearing of 0.2 eV. Each energy had a search for lower electronic states. rev-vdW-DF2's also tested for a magnet, and the other methods have spin only where it found one. Free molecules and solids were relaxed in rev-vdW-DF2 too, in cells and meshes of their own, and each method has one cutoff for them and the slab. Atoms count as bonded within 1.22 times the sum of their covalent radii plus 0.1 Å, and hollows of different stacking aren't told apart. Wavenumbers are with the slab held still, so by the reduced mass the stretch of a bond to one of its atoms is too low, by up to about half where that atom is much the lighter.", "search": "The learned potential PET-MAD relaxed 40 starts, which were made by docking it at random sites. It then tried 16 changes to the lowest. Another learned potential relaxed 96 more starts. DFT relaxed 4 of the proposed structures.", "known_errors": ["Against 9 binding energies of H, O and small molecules on Ru, Rh and Ir, derived from measurements, the mean absolute error was 0.33 eV (29% of the mean size) in rev-vdW-DF2, 0.49 (43%) in r²SCAN+rVV10, 0.33 (29%) in optB88-vdW and 0.29 (25%) in RPBE. In rev-vdW-DF2, all of them were too strong. RPBE's error is mostly that of NH₃ and two alkanes, which it binds too weakly or not at all. In rev-vdW-DF2, 7 differences between them of over 0.2 eV (0.61 on average) were 25% off, and 100% had the right sign. So rev-vdW-DF2 missed our pass mark (0.2 eV and 25%, with differences under 50% off and 85% right in sign). Trends between faces are barely tested. No measured case had a halogen, a precursor or a large ligand, or was on Mo or a compound.", "In all 26 whole reactions that were checked against tabulated enthalpies (of metal halides, carbonyls and RuO₄), all four methods put the way from the gaseous precursor to the film too far uphill, by a mean 1.6 to 1.9 eV a molecule (47% to 57% of the mean size). Their spread doesn't show this error, and how it's shared among the steps is unknown.", "A random 75 early fragments were searched again, about three times as hard and from another seed. In rev-vdW-DF2 that found a state over 0.1 eV lower (3% of a mean formation energy) in 6 of them, by at most 0.8 eV. The larger ones among them had had about 50 to 65 starts on PET-MAD, where later ones have 112."], "first_starts_that_became_something_else_on_PET-MAD": {"AlF* + 2 H*": 33, "AlHF* + H*": 6}, "adsorption_energy_eV": {"reaction": "AlH2F(g) → AlH2F*", "rev-vdW-DF2": -3.57, "r²SCAN+rVV10": -4.12, "optB88-vdW": -3.43, "RPBE": -2.95, "range": "1.17 eV, 33% of their mean size (0.69 eV without RPBE)", "signs": "agree"}, "formation_energy_eV": {"reaction": "Al(solid) + HF(g) + 0.5 H2(g) → AlH2F*", "rev-vdW-DF2": -4.01, "r²SCAN+rVV10": -4.44, "optB88-vdW": -4.1, "RPBE": -3.37, "range": "1.07 eV, 27% of their mean size (0.43 eV without RPBE)", "signs": "agree"}, "desorption": {"about": "Whole, by detailed balance with an ideal gas, assuming that every collision sticks with no barrier, on 15 sites a nm². It may react sooner. The adsorbate's atoms vibrate harmonically on a rigid slab, with imaginary modes and those under 50 cm⁻¹ raised to that, which understates the entropy of what is loosely bound.", "°C": [200, 300, 400], "rev-vdW-DF2_zero_point_change_on_adsorbing_eV": 0.03, "free_energy_of_adsorption_at_10_Pa_eV": {"rev-vdW-DF2": [-2.36, -2.11, -1.88], "r²SCAN+rVV10": [-2.9, -2.66, -2.42], "optB88-vdW": [-2.21, -1.97, -1.73], "RPBE": [-1.74, -1.5, -1.26]}, "log10_rate_constant_per_s": {"rev-vdW-DF2": [-21.0, -14.6, -10.1], "r²SCAN+rVV10": [-26.8, -19.3, -14.1], "optB88-vdW": [-19.5, -13.3, -9.0], "RPBE": [-14.4, -9.1, -5.4], "range": [12.4, 10.2, 8.7], "range_without_RPBE": [7.3, 6.0, 5.1]}}, "in_rev-vdW-DF2": {"bonded": "Al to 3 Rh; H to 1 Rh (×2)", "bonds_to_the_slab_Å": {"Al1–Rh(s)": [2.44, 2.44, 2.46], "H3–Rh(s)": [1.61], "H4–Rh(s)": [1.61]}, "own_bonds_Å": {"Al1–F2": 1.66}, "bader_charge_e": 0.9, "bader_charges_e": {"Al1": 2.19, "F2": -0.86, "H3": -0.21, "H4": -0.21}, "work_function_eV": {"clean": 5.43, "with_it": 5.82}, "d_band_centre_of_the_bonded_atoms_when_clean_eV": -1.77, "largest_move_of_a_slab_atom_Å": 0.14, "wavenumbers_cm-1": "82 89 182 209 254 280 283 515 537 837 1847 1854", "poses_and_their_eV_above_it_on_the_structures_mesh": [["Al to 3 Rh; H to 1 Rh (×2)", 0.0], ["Al to 3 Rh; H to 1 Rh (×2)", 0.06], ["Al to 3 Rh; H to 1 Rh", 1.18]], "structure_Å": "Al1 0.00 0.00 1.92; F2 -0.12 -0.07 3.57; H3 0.08 2.03 1.68; H4 1.81 -0.91 1.68; Rh(s) -1.36 -0.78 0.03; Rh(s) 1.44 -0.79 0.12; Rh(s) 0.03 1.64 0.11"}, "notes_on_the_results": {"doubts": ["It is 1.18 eV higher in rev-vdW-DF2 in the lowest pose found with no bond past the usual limit."]}, "run_times": ["a search for a fragment's poses with the learned potential PET-MAD (68 atoms): 165 s on 16 vCPUs (AMD EPYC).", "relaxations with a learned potential, and not DFT (68 atoms): 23 s on one shared H100.", "rev-vdW-DF2 relaxation of a slab, 5 runs (64 to 68 atoms): 27 to 102 s each on 16 vCPUs (AMD EPYC, Intel Xeon).", "rev-vdW-DF2 single point on a slab, with a search for lower electronic states, 3 runs (64 to 68 atoms): 21 to 482 s each on 16 vCPUs (AMD EPYC, Intel Xeon).", "r²SCAN+rVV10 single point on a slab, with a search for lower electronic states, 2 runs (64 to 68 atoms): 103 to 164 s each on 16 vCPUs (AMD EPYC).", "optB88-vdW single point on a slab, with a search for lower electronic states, 2 runs (64 to 68 atoms): 43 to 83 s each on 16 vCPUs (AMD EPYC).", "RPBE single point on a slab, with a search for lower electronic states, 2 runs (64 to 68 atoms): 26 to 49 s each on 16 vCPUs (AMD EPYC, Intel Xeon).", "rev-vdW-DF2 force constants of an adsorbate by finite differences in the DFT code (68 atoms): 224 s on 16 vCPUs (AMD EPYC)."]}